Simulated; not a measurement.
{"formula": "AgSbOSe", "space_group": "P2_1", "property": "orbital make-up of the electronic states", "method": {"name": "r²SCAN, with Löwdin's projections of the states", "program": "our DFT code", "known_error": "In our tests on 61 crystals, our DFT code and VASP agreed within 0.05 eV on a centre and 1 point on a share nine times in ten, but another choice of orbitals often changes a share by 10 to 60% of itself, and typically moves a centre by 0.1 eV, or by 0.3 for an early metal's d and 0.7 for a metal's p."}, "notes": ["Our DFT code projects the states on free atoms' orbitals, made orthogonal by Löwdin's method, and our own script averages over energy, so counts and shares are approximate.", "A shell's centre is the mean energy of the middle 80% of its filled states, over all its element's atoms, and its marks are the means around their 10% and 90% points. Its count includes its share of the bonds, so a formally empty shell has one too.", "What a shell has below the lowest energy that is counted, as in the 2s bands of N, O and F, is left out, so its count can be short.", "Energies are from the valence-band top, and states are counted down to −12 eV, or −17 for Sb 5s. A shell may have gaps between its marks, so its centre is a mean and needn't be a level. Weight in a distant band can pull a mark far out, and the centre too.", "The shares of the highest filled and the lowest empty state are means over any states that are degenerate with them. Those within 0.3 eV can differ, since a flatter band nearby can outweigh that state.", "These states are calculated without spin–orbit coupling, which would split Sb 5p and Se 4p.", "The remaining notes are on the crystal's structure and ground state.", "r²SCAN puts Cu's and Ag's filled d levels too high, so such a compound's gap is typically 0.6 to 1.1 eV too narrow, and can close."], "caution": "Some of these results are doubtful; see the notes after them.", "values": {"filled_shells": {"Ag 4d": {"electrons_per_atom": 9.8, "centre_eV": -3.7, "lower_mark_eV": -4.7, "upper_mark_eV": -2.3}, "Sb 5s": {"electrons_per_atom": 1.7, "centre_eV": -7.8, "lower_mark_eV": -11.3, "upper_mark_eV": -1.7}, "Sb 5p": {"electrons_per_atom": 1.7, "centre_eV": -4.16, "lower_mark_eV": -6.6, "upper_mark_eV": -1.3}, "O 2p": {"electrons_per_atom": 5.0, "centre_eV": -4.6, "lower_mark_eV": -8.4, "upper_mark_eV": -2.3}, "Se 4p": {"electrons_per_atom": 4.7, "centre_eV": -2.49, "lower_mark_eV": -5.2, "upper_mark_eV": -0.6}}, "shares_within_0.3_eV_of_the_valence_band_top_percent": {"Se 4p": 69, "Ag 4d": 20, "Sb 5p": 3, "O 2p": 2, "Sb 5s": 1, "the rest": 5}, "shares_within_0.3_eV_of_the_conduction_band_bottom_percent": {"Sb 5p": 34, "Se 4p": 11, "O 2p": 3, "Sb 5s": 2, "Ag 4d": 2, "the rest": 49}, "shares_of_the_highest_filled_state_percent": {"Se 4p": 74, "Ag 4d": 20, "Sb 5p": 2, "O 2p": 1, "the rest": 4}, "shares_of_the_lowest_empty_state_percent": {"Sb 5p": 33, "Se 4p": 6, "Sb 5s": 3, "O 2p": 3, "Ag 4d": 1, "the rest": 54}}, "structure": {"cell": {"a": 6.194, "b": 5.343, "c": 11.009, "beta": 95.83}, "sites": [["Ag", "2a", 0.0505, 0.2804, 0.1073], ["Ag", "2a", 0.3668, 0, -0.0137], ["Sb", "2a", -0.0593, 0.7778, 0.5818], ["Sb", "2a", 0.353, 0.3042, 0.7046], ["O", "2a", 0.1677, 1.0404, 0.5572], ["O", "2a", 0.1932, 0.5172, 0.5683], ["Se", "2a", 0.0259, 0.2732, 0.8365], ["Se", "2a", 0.4938, 0.2355, 0.1841]], "relaxed_in": "r²SCAN", "starting_structure": "a calculated one from the Open Quantum Materials Database"}, "ground_state": {"method": "r²SCAN", "program": "our DFT code", "energy_above_hull_meV_per_atom": 89, "magnetic_order": "none"}, "notes_on_the_results": {"notes": ["The rest of the states lies in shells that aren't named, such as most elements' outer s, or in no orbital, as between the atoms. At the conduction-band bottom it is so large that the named shells are a poor description. Most metals' empty p shells aren't projected on, so their neighbours' counts and shares take in part of that weight.", "The remaining notes are on the crystal's structure and ground state.", "The crystal's relaxation moved far from the starting structure.", "Started from a learned potential's guess instead, DFT relaxes the crystal into another form, with space group P2_1 and 22.83 Å³ per atom, which is 11 meV per atom lower, and which the energy above the hull doesn't count."]}, "run_times": {"this_property": ["Our DFT code, r²SCAN single point with density of states (16 atoms, 60 k-points, 495-point k-mesh for the density of states): 45 s on 16 vCPUs (AMD EPYC)."]}}